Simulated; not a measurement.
{"series": "The Ba–Zn system: Hall coefficients", "what_changes": "the structure, and the share of Zn where the formulas differ", "about": "These values are gathered from the members' own records, and the series may have further members that aren't given here. A pair of members is compared in the methods that have both. The methods disagree on it if two put it in opposite orders, each by more than any stated margin, and it's otherwise too close to tell if one is within that margin. Signs are counted likewise. A percentage is null where the mean size is within the margin. Agreement between methods doesn't show that they're right.", "quantities": [{"quantity": "the mean weak-field Hall coefficient at 295 K, for equal mean free paths, in 1e-10 m³/C", "methods_and_checks": ["Plane-wave PAW DFT, on perfect crystals at zero pressure, some of which may really be disordered, or stable only at another pressure or temperature. The main method is r²SCAN. Every method takes the main one's 0 K lattice. The transport is semiclassical, and the scattering isn't calculated: all states are assumed to have equal paths. The mean is a third of the Hall tensor's trace, and is negative for electrons. Our Hall coefficients missed their lab check, which was fixed beforehand for equal paths. In 15 nonmagnetic compounds at room temperature, two of them silicides and none an aluminide, the main method's differed from the measured ones by a median 59%, with one sign wrong, and 5 of 14 elements' signs were wrong too. For equal times the compounds' differed by 57%, with no sign wrong. With the phonons' own scattering they differed by 39%, with no sign wrong, in the 14 that gave a value. Most of the measurements are of films or were read off figures, and three doubtful ones were left out. Other studies of three of our worst misses, which we looked for only afterwards, differ from those used by up to tenfold and lie nearer to ours, so these figures may overstate our errors up to twofold."], "members": [{"member": "BaZn2 (C2/c)", "note": "In r²SCAN it relaxed from that space group into Imma (74). In HSE06 the program warned of a possible lower state, with a gap or unpaired spins, though true metals can get that warning too. None was searched for. The mean Hall coefficient's sign depends on the scattering: r²SCAN's for equal paths is the opposite of that for equal times, and so may be wrong. In r²SCAN its bands' parts of the mean Hall coefficient for equal paths nearly cancel, so unequal scattering could change even its sign.", "r²SCAN": -3.56, "PBEsol": -1.79, "LAK": -4.63, "HSE06": -4.79, "r²SCAN with spin–orbit coupling": -3.8}, {"member": "BaZn5 (Cmcm)", "note": "In HSE06 the program warned of a possible lower state, with a gap or unpaired spins, though true metals can get that warning too. None was searched for.", "r²SCAN": 4.15, "PBEsol": 5.09, "LAK": 3.56, "HSE06": 3.94, "r²SCAN with spin–orbit coupling": 4.38}], "agreement": {"margin": 0.05, "all methods": {"on_each_member's_sign": {"agree": 2, "disagree": 0}, "on_each_pair's_order": {"agree": 1, "disagree": 0}}, "PBEsol against r²SCAN": {"on_each_member's_sign": {"agree": 2, "disagree": 0}, "on_each_pair's_order": {"agree": 1, "disagree": 0}, "mean_difference": 1.35, "mean_absolute_difference_as_percent_of_the_mean_size": 35.1, "mean_absolute_difference_in_changes_between_members_as_percent_of_their_mean_size": 10.8}, "LAK against r²SCAN": {"on_each_member's_sign": {"agree": 2, "disagree": 0}, "on_each_pair's_order": {"agree": 1, "disagree": 0}, "mean_difference": -0.83, "mean_absolute_difference_as_percent_of_the_mean_size": 21.5, "mean_absolute_difference_in_changes_between_members_as_percent_of_their_mean_size": 6.2}, "HSE06 against r²SCAN": {"on_each_member's_sign": {"agree": 2, "disagree": 0}, "on_each_pair's_order": {"agree": 1, "disagree": 0}, "mean_difference": -0.72, "mean_absolute_difference_as_percent_of_the_mean_size": 18.7, "mean_absolute_difference_in_changes_between_members_as_percent_of_their_mean_size": 13.2}, "r²SCAN with spin–orbit coupling against r²SCAN": {"on_each_member's_sign": {"agree": 2, "disagree": 0}, "on_each_pair's_order": {"agree": 1, "disagree": 0}, "mean_difference": -0.005, "mean_absolute_difference_as_percent_of_the_mean_size": 6.1, "mean_absolute_difference_in_changes_between_members_as_percent_of_their_mean_size": 6.1}}}, {"quantity": "the mean weak-field Hall coefficient at 295 K, for equal relaxation times, in 1e-10 m³/C", "methods_and_checks": ["Plane-wave PAW DFT, on perfect crystals at zero pressure, some of which may really be disordered, or stable only at another pressure or temperature. The main method is r²SCAN. Every method takes the main one's 0 K lattice. The transport is semiclassical, and the scattering isn't calculated: all states are assumed to have equal times. The mean is a third of the Hall tensor's trace, and is negative for electrons. Our Hall coefficients missed their lab check, which was fixed beforehand for equal paths. In 15 nonmagnetic compounds at room temperature, two of them silicides and none an aluminide, the main method's differed from the measured ones by a median 59%, with one sign wrong, and 5 of 14 elements' signs were wrong too. For equal times the compounds' differed by 57%, with no sign wrong. With the phonons' own scattering they differed by 39%, with no sign wrong, in the 14 that gave a value. Most of the measurements are of films or were read off figures, and three doubtful ones were left out. Other studies of three of our worst misses, which we looked for only afterwards, differ from those used by up to tenfold and lie nearer to ours, so these figures may overstate our errors up to twofold."], "members": [{"member": "BaZn2 (C2/c)", "note": "In r²SCAN it relaxed from that space group into Imma (74). In HSE06 the program warned of a possible lower state, with a gap or unpaired spins, though true metals can get that warning too. None was searched for. The mean Hall coefficient's sign depends on the scattering: r²SCAN's for equal paths is the opposite of that for equal times, and so may be wrong. In r²SCAN its bands' parts of the mean Hall coefficient for equal paths nearly cancel, so unequal scattering could change even its sign.", "r²SCAN": 1.11, "PBEsol": 1.89, "LAK": 0.381, "HSE06": -0.221, "r²SCAN with spin–orbit coupling": 1.41}, {"member": "BaZn5 (Cmcm)", "note": "In HSE06 the program warned of a possible lower state, with a gap or unpaired spins, though true metals can get that warning too. None was searched for.", "r²SCAN": 2.06, "PBEsol": 3.1, "LAK": 1.4, "HSE06": 2.05, "r²SCAN with spin–orbit coupling": 2.33}], "agreement": {"margin": 0.05, "all methods": {"on_each_member's_sign": {"agree": 1, "disagree": 1}, "on_each_pair's_order": {"agree": 1, "disagree": 0}}, "PBEsol against r²SCAN": {"on_each_member's_sign": {"agree": 2, "disagree": 0}, "on_each_pair's_order": {"agree": 1, "disagree": 0}, "mean_difference": 0.91, "mean_absolute_difference_as_percent_of_the_mean_size": 57.4, "mean_absolute_difference_in_changes_between_members_as_percent_of_their_mean_size": 27.4}, "LAK against r²SCAN": {"on_each_member's_sign": {"agree": 2, "disagree": 0}, "on_each_pair's_order": {"agree": 1, "disagree": 0}, "mean_difference": -0.695, "mean_absolute_difference_as_percent_of_the_mean_size": 43.8, "mean_absolute_difference_in_changes_between_members_as_percent_of_their_mean_size": 7.3}, "HSE06 against r²SCAN": {"on_each_member's_sign": {"agree": 1, "disagree": 1}, "on_each_pair's_order": {"agree": 1, "disagree": 0}, "mean_difference": -0.671, "mean_absolute_difference_as_percent_of_the_mean_size": 42.3, "mean_absolute_difference_in_changes_between_members_as_percent_of_their_mean_size": 139.1}, "r²SCAN with spin–orbit coupling against r²SCAN": {"on_each_member's_sign": {"agree": 2, "disagree": 0}, "on_each_pair's_order": {"agree": 1, "disagree": 0}, "mean_difference": 0.285, "mean_absolute_difference_as_percent_of_the_mean_size": 18.0, "mean_absolute_difference_in_changes_between_members_as_percent_of_their_mean_size": 3.2}}}, {"quantity": "the transverse magnetoresistance at 295 K, in 10 T and for a path of 10 nm, in %", "methods_and_checks": ["Plane-wave PAW DFT, on perfect crystals at zero pressure, some of which may really be disordered, or stable only at another pressure or temperature. The main method is r²SCAN. Every method takes the main one's 0 K lattice. The transport is semiclassical, and the scattering isn't calculated: all states are assumed to have equal paths. It's a mean over three axes at right angles, and has no lab check."], "members": [{"member": "BaZn2 (C2/c)", "note": "In r²SCAN it relaxed from that space group into Imma (74). In HSE06 the program warned of a possible lower state, with a gap or unpaired spins, though true metals can get that warning too. None was searched for.", "r²SCAN": 3.9, "PBEsol": 3.8, "LAK": 3.7, "HSE06": 3.7, "r²SCAN with spin–orbit coupling": 3.4}, {"member": "BaZn5 (Cmcm)", "note": "In HSE06 the program warned of a possible lower state, with a gap or unpaired spins, though true metals can get that warning too. None was searched for.", "r²SCAN": 3.9, "PBEsol": 3.9, "LAK": 3.7, "HSE06": 3.8, "r²SCAN with spin–orbit coupling": 3.9}], "agreement": {"margin": 0.01, "all methods": {"on_each_member's_sign": {"agree": 2, "disagree": 0}, "on_each_pair's_order": {"agree": 0, "disagree": 0, "too_close_to_tell": 1}}, "PBEsol against r²SCAN": {"on_each_member's_sign": {"agree": 2, "disagree": 0}, "on_each_pair's_order": {"agree": 0, "disagree": 0, "too_close_to_tell": 1}, "mean_difference": -0.05, "mean_absolute_difference_as_percent_of_the_mean_size": 1.3, "mean_absolute_difference_in_changes_between_members_as_percent_of_their_mean_size": null}, "LAK against r²SCAN": {"on_each_member's_sign": {"agree": 2, "disagree": 0}, "on_each_pair's_order": {"agree": 0, "disagree": 0, "too_close_to_tell": 1}, "mean_difference": -0.2, "mean_absolute_difference_as_percent_of_the_mean_size": 5.1, "mean_absolute_difference_in_changes_between_members_as_percent_of_their_mean_size": null}, "HSE06 against r²SCAN": {"on_each_member's_sign": {"agree": 2, "disagree": 0}, "on_each_pair's_order": {"agree": 0, "disagree": 0, "too_close_to_tell": 1}, "mean_difference": -0.15, "mean_absolute_difference_as_percent_of_the_mean_size": 3.8, "mean_absolute_difference_in_changes_between_members_as_percent_of_their_mean_size": null}, "r²SCAN with spin–orbit coupling against r²SCAN": {"on_each_member's_sign": {"agree": 2, "disagree": 0}, "on_each_pair's_order": {"agree": 0, "disagree": 0, "too_close_to_tell": 1}, "mean_difference": -0.25, "mean_absolute_difference_as_percent_of_the_mean_size": 6.4, "mean_absolute_difference_in_changes_between_members_as_percent_of_their_mean_size": null}}}]}